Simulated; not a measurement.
{"material": "amorphous As₃₁Se₄₀Te₂₉", "family": "selector and phase-change alloys", "design": {"base": "Se", "second": "As", "second_percent": 31, "third": "Te", "third_percent": 29, "fourth": null, "fourth_percent": 0}, "nominal_atomic_percent": {"As": 31.0, "Se": 40.0, "Te": 29.0}, "method": "A learned potential (a NEP) cooled 6 melts of about 100 atoms (starting temperature 1200 K) at 0.7 K/ps, under 0.3 GPa, and another, PET-MAD, annealed them. r²SCAN+rVV10 then relaxed each glass's atoms and volume at 0 K. The melts were cooled under a load, which was chosen to bring six trial glasses near their measured densities. So fast a quench leaves more disorder than a real glass has, and the composition may really crystallise or unmix. VASP then calculated the cells in r²SCAN+rVV10 at one k-point, without spin. A cell counts as relaxed if no force is over 0.15 eV/Å. A learned potential proposes how the ions follow a strain or a field, and directions in which it slides are pinned. That can leave one cell's modulus a fifth too high. The moduli are Voigt's averages, an upper bound. Neighbours are counted within 0.4 Å of the sum of their covalent radii but not across four-membered rings, and their means are over the atoms. The mean bond length averages each kind of bond's median. The formation energy is from the elements' crystals and molecules, whose runs had their own cutoff and k-meshes, with no correction. The electrons' responses are plain r²SCAN's. The spectrum is of independent electrons on a finer mesh, with the empty bands raised by HSE06's shift. Tauc's line is fitted where α is 100,000 to 400,000 per cm. The index is at 1550 nm, from that spectrum alone. The index leaves out the defects' absorption, below the Tauc gap or under 0.25 eV in r²SCAN. A nearly gapless cell's index can be a fifth from the others'.", "check_against_measurements": {"summary": "Against measurements on chalcogenide films and glasses, this method's mean error, and its root-mean-square error in a change, were: density 3% low and 4% (32 cases, and 1 with no value); Young's modulus 14% low and 20% (32 cases); index 7% high and 11% (18 cases); dielectric constant κ 4% high and 24% (8 cases, and 2 with no value); Tauc gap 22% low and 29% (27 cases). Over amorphous materials of all sorts, they were 1% high and 2% for 50 bond lengths, and 1% high and 13% for 53 coordination numbers. Between like materials the Tauc gap did no better than predicting no change. There were too few cases to judge dielectric constant κ. No formation energy or thermal conductivity was compared.", "properties": {"density": {"bar": "met", "least_change_taken_as_resolved": "10%"}, "Young's modulus": {"bar": "missed, with an error in a change of 20%, against a bar of 13% and 44% for predicting no change", "least_change_taken_as_resolved": "22%"}, "refractive index": {"bar": "missed, with an error in a change of 11%, against a bar of 3.5% and 22% for predicting no change", "least_change_taken_as_resolved": "13%"}, "mean bond length": {"bar": "missed, with an error in a change of 2.7% among films, against a bar of 2% and 22% for predicting no change", "least_change_taken_as_resolved": "4%"}, "mean coordination number": {"bar": "missed, with an error in a change of 13% (15% among films), against a bar of 10% and 69% for predicting no change", "least_change_taken_as_resolved": "17%"}}, "failed": {"Tauc gap, between like materials": "an error in a change of 29%, against a bar of 9% and 24% for predicting no change"}}, "remarks": ["Tauc's line is fitted to the cells' mean r²SCAN spectrum of independent electrons, raised by that much, where α is 100,000 to 400,000 cm⁻¹."], "density_g_per_cm3": {"mean": 4.869, "standard_error": 0.024, "cells": 6}, "youngs_modulus_gpa": {"mean": 15.115, "standard_error": 0.631, "cells": 6}, "refractive_index": {"mean": 3.425, "standard_error": 0.035, "cells": 4}, "static_dielectric_constant": {"mean": 18.714, "standard_error": 1.446, "cells": 4}, "tauc_gap_ev": {"mean": 1.071, "standard_error": 0.045, "cells": 4}, "mean_coordination": {"mean": 2.367, "standard_error": 0.011, "cells": 6}, "mean_bond_length_angstrom": {"mean": 2.533, "standard_error": 0.002, "cells": 6}, "formation_energy_ev_per_atom": {"mean": 0.024, "standard_error": 0.001, "cells": 6}, "reuss_lower_bound_on_youngs_modulus_gpa": 13.165, "neighbours": {"As": {"As": {"number": 0.215, "median_distance_angstrom": 2.53}, "Se": {"number": 2.172, "median_distance_angstrom": 2.428}, "Te": {"number": 0.64, "median_distance_angstrom": 2.654}}, "Se": {"As": {"number": 1.683, "median_distance_angstrom": 2.428}, "Te": {"number": 0.304, "median_distance_angstrom": 2.574}}, "Te": {"As": {"number": 0.684, "median_distance_angstrom": 2.654}, "Se": {"number": 0.42, "median_distance_angstrom": 2.574}, "Te": {"number": 1.057, "median_distance_angstrom": 2.812}}}, "spectrum": {"note": "Near and below the gap it includes the defect states that so fast a quench leaves.", "photon_energy_ev": [0.1, 0.6, 1.1, 1.6, 2.1, 2.6, 3.1, 3.6, 4.1], "epsilon_2": [0.0, 0.002, 0.999, 4.338, 8.327, 11.65, 12.61, 11.914, 10.624]}, "notes_on_the_results": {"remarks": ["HSE06's highest filled and lowest empty levels at Γ, which may be a defect's, lie 1.13, 0.84, 0.94, 1.13 eV apart in the cells. It puts the six levels on each side of the gap 0.41 eV further apart, on average, than r²SCAN does.", "The cells' own indices are 3.445, 3.327, 3.433, 3.493, and those cells' mean density is 4.853 g/cm³."]}, "run_times": ["melt and quench on a learned NEP in LAMMPS, and an anneal on PET-MAD-S 1.6, 6 runs (97 to 103 atoms): 814 to 1,499 s each on 4 vCPUs (AMD EPYC, Intel Xeon).", "r²SCAN+rVV10 relaxation in VASP, 6 runs (97 to 103 atoms): 1,382 to 3,328 s each on 16 vCPUs (AMD EPYC, Intel Xeon).", "r²SCAN response to a field in VASP, 4 runs (97 to 103 atoms): 2,540 to 3,427 s each on 16 vCPUs (AMD EPYC).", "r²SCAN+rVV10 force constants in VASP, 4 runs (97 to 103 atoms): 635 to 1,044 s each on 16 vCPUs (AMD EPYC, Intel Xeon).", "r²SCAN+rVV10 elastic constants in VASP, 6 runs (97 to 103 atoms): 751 to 1,462 s each on 16 vCPUs (AMD EPYC, Intel Xeon).", "HSE06 levels in VASP, 4 runs (97 to 103 atoms): 154 to 370 s each on 16 vCPUs (AMD EPYC).", "r²SCAN optical spectrum in VASP, 4 runs (97 to 103 atoms): 423 to 846 s each on 16 vCPUs (AMD EPYC)."]}